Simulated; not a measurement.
{"title": "Selective deposition: binding and first reactions of Mn(iPr-amd)₂ [bis(N,N'-diisopropylacetamidinato)manganese] on methylated amorphous SiO₂ (a model of SiOCH), with 2.8 Si–CH₃ and 1.4 OH per nm²", "notation": "A star marks what is bound to the surface. iPr-amd is N,N'-diisopropylacetamidinato.", "series": [{"series": "Selective deposition: Mn(iPr-amd)₂ [bis(N,N'-diisopropylacetamidinato)manganese] on each surface", "what_changes": "the surface"}, {"series": "Selective deposition: each precursor on methylated amorphous SiO₂ (a model of SiOCH), with 2.8 Si–CH₃ and 1.4 OH per nm²", "what_changes": "the precursor"}], "method": {"slab": "The slab was cut from a glass that the learned potential PET-MAD-S 1.6 quenched from the melt, and that r²SCAN+rVV10 relaxed to zero stress. Its lower part is held, and the cut bonds there are capped with H or OH. That potential chose which silanols to condense, and CH₃ then took the place of four of the six OH that were left. One OH lies in the open, and the other is sheltered, on a Si that also bears a CH₃. r²SCAN+rVV10 relaxed that, and found none of a learned potential's annealed forms lower. For this record DFT relaxed all but the 34 held atoms of the slab's 109 (Si₂₉C₄H₂₀O₅₆), in a periodic cell of 12.05 by 12.04 Å at 91° (1.45 nm²) that is 35 Å high.", "dft": "Plane-wave PAW DFT, with a cutoff of 540 eV (around which the plane waves fade out), the Γ point alone, Gaussian smearing of 0.01 eV and a dipole correction. Each gas is one molecule in a box, at the same cutoff. Structures were converged on r²SCAN+rVV10's own forces, to 0.03 eV/Å unless a doubt says otherwise, by our optimiser, in which a learned potential only chooses the next point. Each energy is then a single point with a search for lower electronic states, magnetic ones included. The values in HSE06-D3(BJ), optB88-vdW, rev-vdW-DF2 and ωB97M-V are such single points on r²SCAN+rVV10's structures, and not those methods' own minima or saddles.", "search_for_poses": "Poses of the whole molecule were proposed by the learned potential PET-MAD-S 1.6.0 and another learned potential, from 240 starts and by brief heating. DFT relaxed 7 of the lowest. The bound state is the lowest that stayed whole, of those and of the reactions' own starts, and a lower one may exist.", "search_for_reactions": "The sorts of reaction were chosen by rule, from the molecule's groups and the face's sites. Each was searched with the potential PET-MAD (PET-MAD-S 1.6, learned from r²SCAN without spin), with D3(BJ) added, from many docked starts at a few sites of each kind and from the lowest poses, by climbing from half-made bonds and by driving them. A second search with a learned potential proposed further paths. DFT followed the likeliest paths of the likeliest sorts, going by their tops and by how firmly their products are held. A product is its own path's, and a lower one may lie at another site. No barrier was searched for between the gas, the bound state and a path's own start. A lower path, or another reaction altogether, may exist.", "states": "All of these are r²SCAN+rVV10's, unless a key names another method. An atom's number is its place in the cell, and a bonded neighbour is any atom within about 1.3 times the sum of the covalent radii, which at a saddle can be a mere contact. Energies count from the surface before the step, with any arriving gas far away. An imaginary wavenumber is from DFT's curvature along a direction that the optimiser's model gave, so its size is a lower limit. Atoms' moments are Hirshfeld's. A slab's gap and edges are those of the whole thin slab at its k-points, surface states and underside included, so they aren't the material's own. Where a molecule has no bound empty level, its LUMO is a state of its box. The dipole is the whole cell's, and is positive where its positive end is on top. Positions are those of the molecule and the atoms that hold it, with the vacuum along +z."}, "known_errors": ["This method's transition states missed our check against measurements: r²SCAN+rVV10 put 18 of 19, mostly of small molecules on silicon and metals, lower against the gas than experiments do, and was off by 0.38 eV on average (76% of their mean size, or 3.7 decades in a rate at 250 °C), and rev-vdW-DF2 by 0.30 eV (59%). A second check judged r²SCAN+rVV10's mean errors by pass marks that we fixed beforehand. Its measurements are mostly of small molecules, and its desorptions mostly of weakly bound ones, near 200 K. The 55 free-energy barriers to desorption from metals were 22% off, mostly too high, which passes, but is no better than guessing one value for all (rev-vdW-DF2 was 30% off, mostly too low, and misses). Without Au and Ag r²SCAN+rVV10's error is 32%, which would miss. The 31 on bare oxides and graphite were 18% off, which passes (rev-vdW-DF2 was 29% off, and misses). The 20 prefactors of desorption were 1.5 decades off, mostly too high, which only just passes, but is no better than guessing one value for all. The 16 free-energy barriers to a first reaction on metals were 26% off, mostly too low, which misses (rev-vdW-DF2 was 26% off, mostly too low, and misses). The 14 free-energy barriers to a layer's decomposition on metals were 51% off, mostly too high, which misses, and is no better than guessing one value for all (rev-vdW-DF2 was 50% off, and misses). The worst was four times too high, in a perfect layer that left its fragments no free site, and 3 more layers gave no value. The 10 chances that a precursor reacts at a collision were 4.2 decades off, too high in 8, which misses, and is no better than guessing one value for all (rev-vdW-DF2 was 4.0 decades off, too high in 8, and misses). About half of those references are our estimates from the dose that saturates a face, whereas the calculation is for its best site. The 12 chances that H₂ or CH₄ reacts at a collision with a metal were 1.6 decades off, too high in 12, which passes (rev-vdW-DF2 was 1.0 decades off, too high in 10, and passes). The 43 full layers' densities were 27% off, which misses. On metals the outcome was right for 42 of 43 molecules that react on heating, and 18 of 27 that leave whole, which misses. Another 5 of its slowest cases hadn't ended. No rate was checked for a precursor of Mo, Ru or Hf, on a native oxide, or for any precursor on a layer.", "In r²SCAN+rVV10, 39 bound states moved by 0.02 eV on average (1% of the binding), and by 0.2 eV at most. The tops of 34 fastest reactions moved by 0.11 eV (11% of the barrier): four were lower by 0.1 to 0.5 eV, and three were higher, the worst by 0.8 and 1.2 eV. Once a slower reaction's top fell by 0.5 eV, which made it the fastest. Both searches share their potentials and their rules for sites, so they can miss the same path.", "Outside the rates, energies are electronic ones, extrapolated to no smearing, with no zero-point, thermal or entropy terms and no spin–orbit coupling. They hold for this slab and coverage, and the slab's size wasn't varied for this case.", "The face is one ideal slab, without steps, defects or impurities other than any that its description names, and it carries one such molecule in each cell.", "These are calculated steps on ideal slabs, and no forecast of whether or where a film grows, even where the methods agree. A rule that we built on such steps called 22 of 50 published cases of selective deposition rightly (44%), where always saying “no selectivity” gets 25.", "The SiOCH slab may not be in its lowest form. "], "doubts": ["This is one patch of 1.5 nm² of one glass, whose sites differ from each other and from other patches'. It has strained small rings, and hollows about 5 Å deep. Its methyls are all on top, where a real low-k film also has them inside, and often pores."], "binding": {"value": {"quantity": "adsorption energy, which is negative where it binds. With its sign turned it's the barrier to desorption, if none lies in the way of adsorption", "eV": {"r²SCAN+rVV10": -1.1, "HSE06-D3(BJ)": -1.23, "optB88-vdW": -1.45, "rev-vdW-DF2": -1.04, "ωB97M-V": -1.18}, "agreement": "The slab's 5 methods with dispersion agree on the sign, and span 0.41 eV, or 37% of r²SCAN+rVV10's value."}, "relaxed_poses_above_the_lowest_in_r²SCAN+rVV10_eV": "0.00, 0.03, 0.04, 0.05, 0.08, 0.12, 0.18. These are the relaxations' own energies, before any search for a lower magnetic state.", "held_by": "1 hydrogen bond between its N and the face's H", "shortest_distances_Å": {"its N to the face's H": 1.75}, "states": {"the surface alone": {"bonded_neighbours_Å": {"H107": "O106 0.96"}, "bader_charges_e": {"H107": 0.61}, "gap_eV": {"r²SCAN+rVV10": 6.29, "HSE06-D3(BJ)": 7.33}, "band_edges_from_the_vacuum_eV": {"r²SCAN+rVV10": {"highest_filled": -7.73, "lowest_empty": -1.43}, "HSE06-D3(BJ)": {"highest_filled": -8.57, "lowest_empty": -1.24}}, "dipole_e_Å": -0.13}, "the free molecule": {"bonded_neighbours_Å": {"Mn110": "N141 2.09, N117 2.09, N144 2.09, N114 2.09", "N144": "C142 1.33, C145 1.45, Mn110 2.09", "C145": "H158 1.10, N144 1.45, C147 1.52, C146 1.53"}, "bader_charges_e": {"Mn110": 1.39, "N144": -1.33, "C145": 0.45}, "moments_muB": {"molecule": 5.0, "Mn110": 4.55}, "homo_lumo_gap_eV": {"r²SCAN+rVV10": 3.2, "HSE06-D3(BJ)": 4.22}}, "the bound molecule": {"bonded_neighbours_Å": {"H107": "O106 1.00", "Mn110": "N117 2.07, N114 2.08, N141 2.10, N144 2.12", "N144": "C142 1.36, C145 1.46, Mn110 2.12", "C145": "H158 1.10, N144 1.46, C147 1.52, C146 1.53"}, "bader_charges_e": {"H107": 0.63, "Mn110": 1.39, "N144": -1.29, "C145": 0.41, "sum over the atoms from the gas": 0.07}, "moments_muB": {"cell": 5.0, "Mn110": 4.54}, "gap_eV": {"r²SCAN+rVV10": 3.09, "HSE06-D3(BJ)": 4.02}, "dipole_e_Å": 0.18}}, "vibrations": {"method": "r²SCAN+rVV10, harmonic, with imaginary wavenumbers written as negative", "moving_atoms": "C16H35MnN4", "zero_point_energy_less_the_reactants_eV": 0.05, "wavenumbers_per_cm": [3145, 3136, 3114, 3113, 3112, 3104, 3102, 3093, 3093, 3092, 3090, 3090, 3088, 3087, 3086, 3083, 3081, 3080, 3080, 3077, 3033, 3025, 3016, 3012, 3012, 3011, 3010, 3009, 3007, 3007, 3005, 2959, 2941, 2937, 2924, 1551, 1533, 1502, 1499, 1498, 1492, 1490, 1489, 1488, 1487, 1483, 1479, 1478, 1477, 1476, 1475, 1473, 1473, 1472, 1468, 1463, 1463, 1452, 1402, 1400, 1397, 1396, 1393, 1381, 1378, 1377, 1374, 1373, 1373, 1357, 1353, 1343, 1341, 1341, 1338, 1336, 1330, 1237, 1216, 1190, 1189, 1182, 1182, 1157, 1157, 1139, 1138, 1135, 1133, 1075, 1073, 1042, 1035, 1028, 1027, 1016, 950, 950, 948, 944, 940, 938, 925, 923, 920, 918, 887, 882, 848, 834, 833, 819, 817, 638, 628, 583, 567, 558, 553, 492, 467, 466, 460, 452, 429, 407, 395, 385, 378, 376, 314, 301, 293, 293, 288, 283, 272, 267, 266, 244, 236, 236, 230, 192, 157, 148, 144, 133, 131, 125, 119, 116, 107, 91, 88, 87, 76, 74, 60, 55, 52, 41, 36, 34, 29, 22, 19, 12]}, "positions_Å": "O106 11.35 0.94 15.77; H107 11.20 0.58 16.69; Mn110 12.80 0.17 19.17; C111 12.55 2.86 22.21; C112 13.40 1.59 22.17; C113 12.73 0.46 22.94; N114 13.62 1.16 20.80; C115 14.65 1.58 20.06; C116 15.78 2.40 20.62; N117 14.56 1.19 18.79; C118 15.62 1.31 17.81; C119 16.68 0.23 18.02; C120 15.00 1.21 16.42; H121 13.01 3.67 21.64; H122 11.57 2.66 21.76; H123 12.39 3.20 23.23; H124 14.36 1.81 22.66; H125 13.35 -0.43 22.94; H126 11.78 0.21 22.46; H127 12.52 0.76 23.97; H128 16.31 1.83 21.38; H129 15.40 3.30 21.09; H130 16.49 2.68 19.84; H131 16.10 2.29 17.90; H132 17.47 0.30 17.27; H133 16.21 -0.76 17.93; H134 17.12 0.30 19.02; H135 15.76 1.30 15.65; H136 14.25 1.99 16.28; H137 14.51 0.24 16.31; C138 12.09 -3.83 19.95; C139 12.42 -3.15 18.62; C140 13.91 -3.28 18.31; N141 12.08 -1.74 18.68; C142 10.91 -1.27 18.30; C143 9.79 -2.13 17.79; N144 10.86 0.09 18.32; C145 9.60 0.80 18.53; C146 8.95 0.42 19.86; C147 9.91 2.29 18.51; H148 11.02 -3.74 20.19; H149 12.35 -4.88 19.93; H150 12.65 -3.35 20.76; H151 11.86 -3.65 17.82; H152 14.16 -2.78 17.38; H153 14.50 -2.82 19.12; H154 14.20 -4.33 18.23; H155 9.57 -2.95 18.48; H156 8.89 -1.54 17.63; H157 10.08 -2.58 16.84; H158 8.89 0.58 17.72; H159 8.01 0.96 20.01; H160 8.73 -0.65 19.91; H161 9.62 0.66 20.69; H162 10.30 2.60 17.54; H163 10.67 2.52 19.27; H164 9.02 2.88 18.74"}, "reactions": [{"sort": "exchange of its iPr-amd with the face's O–H", "equation": "O–H* + Mn(iPr-amd)₂ → O–Mn(iPr-amd)* + HiPr-amd", "reacting_bonds": {"where_the_path's_search_began": "at an OH bonded to one Si, with that group's own hydrogen", "bonds_to_form": ["H107–N114", "Mn110–O106"], "bonds_to_break": ["O106–H107"], "bonds_free_to_break_or_stay": ["Mn110–N114", "Mn110–N117"]}, "outcome": "No barrier was found along this path. DFT followed it downhill to the reacted state. It starts 0.22 eV below the reactants apart, with the gas's nearest atom 2.3 Å from one of the surface's.", "values": [{"quantity": "reaction energy with all the products on the surface, from the reactants apart", "eV": {"r²SCAN+rVV10": -1.98, "HSE06-D3(BJ)": -2.12, "optB88-vdW": -2.33, "rev-vdW-DF2": -1.8, "ωB97M-V": -2.16}, "agreement": "The slab's 5 methods with dispersion agree on the sign, and span 0.53 eV, or 27% of r²SCAN+rVV10's value."}, {"quantity": "reaction energy with the by-product in the gas, from the reactants apart", "eV": {"r²SCAN+rVV10": -0.33, "HSE06-D3(BJ)": -0.44, "optB88-vdW": -0.52, "rev-vdW-DF2": -0.33, "ωB97M-V": -0.36}, "agreement": "The slab's 5 methods with dispersion agree on the sign, and span 0.19 eV, or 58% of r²SCAN+rVV10's value."}, {"quantity": "desorption energy of the by-product, which includes the surface's relaxation afterwards, with no barrier searched for", "eV": {"r²SCAN+rVV10": 1.65, "HSE06-D3(BJ)": 1.67, "optB88-vdW": 1.82, "rev-vdW-DF2": 1.47, "ωB97M-V": 1.8}, "agreement": "The slab's 5 methods with dispersion agree on the sign, and span 0.35 eV, or 21% of r²SCAN+rVV10's value."}], "states": [{"state": "the path's start", "is": "no minimum, but the point from which DFT's free relaxation began, as the potential's search placed it", "energy_eV": -0.22, "lengths_Å": {"H107–N114": 4.06, "Mn110–O106": 4.84, "O106–H107": 0.96, "Mn110–N114": 2.09, "Mn110–N117": 2.1}}, {"state": "the path's end", "is": "a minimum", "energy_eV": -1.98, "lengths_Å": {"H107–N114": 1.02, "Mn110–O106": 1.97, "O106–H107": 1.96, "Mn110–N114": 3.08, "Mn110–N117": 2.15}, "bonded_neighbours_Å": {"O106": "Si71 1.58, Mn110 1.97", "H107": "N114 1.02", "Mn110": "O106 1.97, N141 2.10, N144 2.13, N117 2.15", "N114": "H107 1.02, C115 1.35, C112 1.46", "N117": "C115 1.31, C118 1.46, Mn110 2.15"}, "bader_charges_e": {"O106": -1.58, "H107": 0.47, "Mn110": 1.43, "N114": -1.27, "N117": -1.31}, "moments_muB": {"cell": 5.0, "Mn110": 4.53}, "gap_eV": {"r²SCAN+rVV10": 3.3, "HSE06-D3(BJ)": 3.97}, "dipole_e_Å": 0.5}, {"state": "the surface after the step", "is": "a minimum", "lengths_Å": {"Mn110–O106": 1.87}, "bonded_neighbours_Å": {"O106": "Si71 1.58, Mn110 1.87", "Mn110": "O106 1.87, N144 2.02, N141 2.11"}, "bader_charges_e": {"O106": -1.56, "Mn110": 1.39}, "moments_muB": {"cell": 5.0, "Mn110": 4.62, "O106": 0.11}, "gap_eV": {"r²SCAN+rVV10": 2.72, "HSE06-D3(BJ)": 3.95}, "band_edges_from_the_vacuum_eV": {"r²SCAN+rVV10": {"highest_filled": -4.46, "lowest_empty": -1.73}, "HSE06-D3(BJ)": {"highest_filled": -5.18, "lowest_empty": -1.23}}, "dipole_e_Å": 0.45}, {"state": "the leaving gas", "is": "a molecule of C₈H₁₈N₂", "lengths_Å": {"H107–N114": 1.01}, "bonded_neighbours_Å": {"H107": "N114 1.01", "N114": "H107 1.01, C115 1.37, C112 1.46", "N117": "C115 1.28, C118 1.45"}, "bader_charges_e": {"H107": 0.38, "N114": -1.21, "N117": -1.26}, "homo_lumo_gap_eV": {"r²SCAN+rVV10": 4.93, "HSE06-D3(BJ)": 5.22}}], "positions_Å": {"the surface after the step": "Si71 10.38 0.70 14.54; O106 11.29 0.84 15.82; Mn110 12.10 -0.16 17.17; C138 9.68 -3.34 17.83; C139 9.82 -2.11 18.73; C140 8.70 -1.11 18.48; N141 11.08 -1.44 18.49; C142 12.24 -1.76 19.05; C143 12.42 -2.80 20.12; N144 13.27 -1.06 18.55; C145 14.62 -1.12 19.09; C146 15.61 -0.94 17.95; C147 14.81 -0.06 20.17; H148 10.48 -4.06 18.02; H149 8.72 -3.83 17.98; H150 9.76 -3.05 16.78; H151 9.75 -2.44 19.78; H152 8.79 -0.26 19.17; H153 8.77 -0.72 17.46; H154 7.72 -1.57 18.61; H155 13.02 -3.62 19.73; H156 12.95 -2.39 20.98; H157 11.47 -3.20 20.45; H158 14.79 -2.11 19.54; H159 16.64 -0.95 18.32; H160 15.50 -1.72 17.21; H161 15.45 0.02 17.46; H162 14.10 -0.18 20.99; H163 14.67 0.94 19.75; H164 15.82 -0.10 20.59"}}], "rates": {"about": "Rates are by transition-state theory, from each named method's energies on r²SCAN+rVV10's structures, with a value for each temperature. The spread is the range of the methods' logarithms. rev-vdW-DF2 and optB88-vdW are close kin, so their agreement shows little. Gases are ideal, with their translation, rigid rotation, symmetry number and spin. Calculated vibrations are r²SCAN+rVV10's harmonic ones, of the whole molecule and of the surface's light atoms that it engages. A small imaginary one counts as real, and any under 50 cm⁻¹ is raised to that. Every site is taken to cover 0.2 nm², to match the calculated one, to ignore its neighbours and to trap each molecule that strikes it while it's empty. Desorption follows from that by detailed balance. “At once” marks a constant over kT/h, about 10¹³ s⁻¹, where this theory fails and no spread is given. A reaction's rate is how fast an unreacted site is converted for good, if that were its only reaction. A product can fall back until its by-product leaves, or until a further step uses it up, which is assumed to take a second. Only the time that a site spends unreacted is counted, so a rate can exceed that step's. A reaction with no barrier, whose product lies below the bound molecule, is taken straight from the gas, with no wait as that molecule, so its rate is an upper limit. The rate includes the wait for a molecule, so it can't exceed the collisions, and methods that all reach that limit may still differ on the barrier. Tunnelling, other conformers and a weakly bound molecule's free gliding are left out, so the spread isn't the whole error. These are single steps on an ideal face, and not rates of growth.", "celsius": [150, 250, 350, 450], "gas_pressure_Pa": 10, "log10_collisions_with_a_site_per_second": [4.1, 4.1, 4.1, 4.0], "the_whole_molecule": {"vibrations": "calculated", "entropy_of_adsorption_J_per_mol_K_at_250_C_and_1_bar": -233, "desorption": {"log10_prefactor_per_second_at_250_C": 20.1, "arrhenius_activation_energy_eV_at_250_C": {"r²SCAN+rVV10": 1.01, "rev-vdW-DF2": 0.95, "optB88-vdW": 1.36, "HSE06-D3(BJ)": 1.13, "ωB97M-V": 1.08}, "log10_rate_constant_per_second": {"r²SCAN+rVV10": [8.1, 10.4, 11.9, 13.0], "rev-vdW-DF2": [8.8, 11.0, 12.4, "at once"], "optB88-vdW": [3.8, 7.0, 9.1, 10.5], "HSE06-D3(BJ)": [6.5, 9.1, 10.9, 12.1], "ωB97M-V": [7.1, 9.6, 11.3, 12.5], "spread": [5.0, 4.0, 3.3, null]}}, "log10_share_of_sites_taken_if_it_did_not_react": {"r²SCAN+rVV10": [-3.9, -6.3, -7.9, -9.0], "rev-vdW-DF2": [-4.6, -6.9, -8.4, -9.4], "optB88-vdW": [-0.2, -2.9, -5.0, -6.5], "HSE06-D3(BJ)": [-2.4, -5.0, -6.8, -8.1], "ωB97M-V": [-3.0, -5.5, -7.2, -8.4], "spread": [4.4, 4.0, 3.4, 2.9]}}, "reactions": [{"equation": "O–H* + Mn(iPr-amd)₂ → O–Mn(iPr-amd)* + HiPr-amd", "note": "No barrier was found on the path to its product, so its rate is an upper limit.", "vibrations": "calculated", "desorption_of_its_by_product": {"log10_prefactor_per_second_at_250_C": 19.8, "arrhenius_activation_energy_eV_at_250_C": {"r²SCAN+rVV10": 1.53, "rev-vdW-DF2": 1.35, "optB88-vdW": 1.69, "HSE06-D3(BJ)": 1.55, "ωB97M-V": 1.67}, "log10_rate_constant_per_second": {"r²SCAN+rVV10": [1.6, 5.1, 7.4, 9.1], "rev-vdW-DF2": [3.7, 6.8, 8.9, 10.3], "optB88-vdW": [-0.4, 3.5, 6.1, 8.0], "HSE06-D3(BJ)": [1.3, 4.9, 7.2, 8.9], "ωB97M-V": [-0.2, 3.7, 6.2, 8.1], "spread": [4.1, 3.3, 2.8, 2.3]}}, "log10_chance_that_a_colliding_molecule_reacts_before_it_leaves": {"r²SCAN+rVV10": [0.0, 0.0, 0.0, -0.1], "rev-vdW-DF2": [0.0, 0.0, 0.0, -0.1], "optB88-vdW": [0.0, 0.0, 0.0, 0.0], "HSE06-D3(BJ)": [0.0, 0.0, 0.0, 0.0], "ωB97M-V": [0.0, 0.0, 0.0, 0.0], "spread": [0.0, 0.0, 0.0, 0.1]}, "log10_rate_per_site_per_second": {"r²SCAN+rVV10": [4.1, 4.1, 4.0, 4.0], "rev-vdW-DF2": [4.1, 4.1, 4.0, 4.0], "optB88-vdW": [4.1, 4.1, 4.1, 4.0], "HSE06-D3(BJ)": [4.1, 4.1, 4.1, 4.0], "ωB97M-V": [4.1, 4.1, 4.0, 4.0], "spread": [0.0, 0.0, 0.1, 0.0]}}]}, "run_times": ["placing of the adsorbate's starts, by geometry alone: 11 s on 4 vCPUs (Intel Xeon).", "relaxations with a learned potential, and not DFT, 2 runs (164 atoms): 3 to 80 s each on one shared H100.", "anneals by molecular dynamics, and relaxations with a learned potential, and not DFT, 3 runs (136 to 164 atoms): 39 to 68 s each on one shared H100.", "search for poses with the learned potential PET-MAD-S 1.6.0 and D3 (164 atoms): 3,538 s on 16 vCPUs (AMD EPYC).", "r²SCAN+rVV10 relaxation, with the learned potential PET-MAD choosing the steps, 15 runs (109 to 164 atoms): 38 to 945 s each on 16 vCPUs (AMD EPYC, Intel Xeon).", "r²SCAN+rVV10 single point, with a search for lower electronic states, 13 runs (109 to 164 atoms): 52 to 519 s each on 16 vCPUs (AMD EPYC, Intel Xeon).", "r²SCAN+rVV10 relaxation of a molecule in the DFT code, with the learned potential PET-MAD choosing the steps (55 atoms): 188 s on 16 vCPUs (AMD EPYC).", "r²SCAN+rVV10 single point of a molecule in the DFT code, with a search for lower electronic states (55 atoms): 228 s on 16 vCPUs (Intel Xeon).", "search for the step's paths with the learned potential PET-MAD and D3(BJ) (164 atoms): 8,853 s on 16 vCPUs (AMD EPYC).", "first guesses at the step's saddles with the learned potential PET-MAD and D3(BJ) (164 atoms): 1,081 s on 16 vCPUs (AMD EPYC).", "searches for saddles and their ends with a learned potential, and not DFT, 3 runs (164 atoms): 42 to 179 s each on one shared H100.", "turning groups about their bonds, with no energies: 6 s on 4 vCPUs (AMD EPYC).", "checks of the proposed structures with the learned potential PET-MAD and D3(BJ) (164 atoms): 613 s on 8 vCPUs (Intel Xeon).", "r²SCAN+rVV10 search for saddles and their ends in the DFT code, with the learned potential PET-MAD choosing the steps, 2 runs (164 atoms): 883 to 3,329 s each on 32 vCPUs (Intel Xeon).", "r²SCAN+rVV10 relaxation of a molecule in the DFT code, with the learned potential PET-MAD choosing the steps, 2 runs (28 atoms): 96 to 127 s each on 8 vCPUs (Intel Xeon).", "r²SCAN+rVV10 single point of a molecule in the DFT code, with a search for lower electronic states, 2 runs (28 atoms): 134 to 844 s each on 8 vCPUs (Intel Xeon).", "rev-vdW-DF2 single point of a molecule in the DFT code, with a search for lower electronic states (55 atoms): 89 s on 16 vCPUs (Intel Xeon).", "optB88-vdW single point of a molecule in the DFT code, with a search for lower electronic states (55 atoms): 127 s on 16 vCPUs (Intel Xeon).", "HSE06-D3(BJ) single point of a molecule in the DFT code, with a search for lower electronic states, 3 runs (28 to 55 atoms): 74 to 199 s each on 16 vCPUs (AMD EPYC, Intel Xeon).", "a run of the DFT code that needed more memory, 4 runs (55 to 164 atoms): 615 to 2,704 s each on 16 vCPUs (Intel Xeon).", "ωB97M-V single point of a molecule in the DFT code, with a search for lower electronic states (55 atoms): 325 s on 32 vCPUs (AMD EPYC).", "rev-vdW-DF2 single point of a molecule in the DFT code, with a search for lower electronic states, 2 runs (28 atoms): 43 to 67 s each on 8 vCPUs (AMD EPYC, Intel Xeon).", "optB88-vdW single point of a molecule in the DFT code, with a search for lower electronic states, 2 runs (28 atoms): 42 to 304 s each on 8 vCPUs (AMD EPYC, Intel Xeon).", "ωB97M-V single point of a molecule in the DFT code, with a search for lower electronic states, 2 runs (28 atoms): 92 to 442 s each on 16 vCPUs (AMD EPYC, Intel Xeon).", "rev-vdW-DF2 single point, with a search for lower electronic states, 2 runs (109 to 164 atoms): 49 to 94 s each on 16 vCPUs (AMD EPYC).", "optB88-vdW single point, with a search for lower electronic states, 2 runs (109 to 164 atoms): 37 to 116 s each on 16 vCPUs (AMD EPYC).", "HSE06-D3(BJ) single point, with a search for lower electronic states (109 atoms): 16 s on one H200.", "ωB97M-V single point, with a search for lower electronic states (109 atoms): 30 s on one H200.", "rev-vdW-DF2 single points on 2 structures in the DFT code, with a search for lower electronic states, 2 runs (164 atoms): 326 to 601 s each on 16 vCPUs (Intel Xeon).", "optB88-vdW single points on 2 structures in the DFT code, with a search for lower electronic states, 2 runs (164 atoms): 289 to 319 s each on 16 vCPUs (AMD EPYC, Intel Xeon).", "HSE06-D3(BJ) single points on 2 structures in the DFT code, with a search for lower electronic states, 2 runs (164 atoms): 829 to 1,513 s each on 16 vCPUs (AMD EPYC, Intel Xeon).", "ωB97M-V single points on 2 structures in the DFT code, with a search for lower electronic states, 2 runs (164 atoms): 1,584 to 2,324 s each on 32 vCPUs (AMD EPYC, Intel Xeon).", "r²SCAN+rVV10 force constants by finite differences in the DFT code, 16 runs (55 to 164 atoms): 84 to 6,737 s each on 16 vCPUs (AMD EPYC, Intel Xeon).", "HSE06-D3(BJ) single point, with a search for lower electronic states (164 atoms): 887 s on 16 vCPUs (Intel Xeon).", "ωB97M-V single point, with a search for lower electronic states (164 atoms): 1,535 s on 32 vCPUs (Intel Xeon).", "r²SCAN+rVV10 force constants by finite differences in the DFT code (28 atoms): 4,267 s on 8 vCPUs (Intel Xeon)."]}